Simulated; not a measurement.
{"formula": "SiC", "space_group": "R3m", "property": "orbital make-up of the electronic states", "method": {"name": "r²SCAN, with Löwdin's projections of the states", "program": "our DFT code", "known_error": "In our tests on 61 crystals, our DFT code and VASP agreed within 0.05 eV on a centre and 1 point on a share nine times in ten, but another choice of orbitals often changes a share by 10 to 60% of itself, and typically moves a centre by 0.1 eV, or by 0.3 for an early metal's d and 0.7 for a metal's p."}, "notes": ["Our DFT code projects the states on free atoms' orbitals, made orthogonal by Löwdin's method, and our own script averages over energy, so counts and shares are approximate.", "A shell's centre is the mean energy of the middle 80% of its filled states, over all its element's atoms, and its marks are the means around their 10% and 90% points. Its count includes its share of the bonds, so a formally empty shell has one too.", "Energies are from the valence-band top, and states are counted down to −17 eV. A shell may have gaps between its marks, so its centre is a mean and needn't be a level. Weight in a distant band can pull a mark far out, and the centre too.", "The shares of the highest filled and the lowest empty state are means over any states that are degenerate with them. Those within 0.3 eV can differ, since a flatter band nearby can outweigh that state.", "The remaining notes are on the crystal's structure and ground state.", "The gap in r²SCAN is typically 20 to 30% too narrow, by our tests."], "caution": "Some of these results are doubtful; see the notes after them.", "values": {"filled_shells": {"Si 3p": {"electrons_per_atom": 2.0, "centre_eV": null, "lower_mark_eV": null, "upper_mark_eV": -1.7}, "C 2p": {"electrons_per_atom": 3.8, "centre_eV": -3.67, "lower_mark_eV": -7.7, "upper_mark_eV": -1.1}}, "shares_within_0.3_eV_of_the_valence_band_top_percent": {"C 2p": 89, "Si 3p": 7, "the rest": 4}, "shares_within_0.3_eV_of_the_conduction_band_bottom_percent": {"Si 3p": 49, "C 2p": 7, "the rest": 44}, "shares_of_the_highest_filled_state_percent": {"C 2p": 92, "Si 3p": 4, "the rest": 4}, "shares_of_the_lowest_empty_state_percent": {"Si 3p": 49, "C 2p": 6, "the rest": 45}}, "structure": {"cell": {"a": 3.078, "c": 128.413}, "sites": [["Si", "3a", 0, 0, 0], ["Si", "3a", 0, 0, 0.0392], ["Si", "3a", 0, 0, 0.0785], ["Si", "3a", 0, 0, 0.1569], ["Si", "3a", 0, 0, 0.1961], ["Si", "3a", 0, 0, 0.2745], ["Si", "3a", 0, 0, 0.3137], ["Si", "3a", 0, 0, 0.3922], ["Si", "3a", 0, 0, 0.451], ["Si", "3a", 0, 0, 0.5098], ["Si", "3a", 0, 0, 0.5686], ["Si", "3a", 0, 0, 0.6275], ["Si", "3a", 0, 0, 0.6863], ["Si", "3a", 0, 0, 0.7647], ["Si", "3a", 0, 0, 0.804], ["Si", "3a", 0, 0, 0.8824], ["Si", "3a", 0, 0, 0.9216], ["C", "3a", 0, 0, 0.0147], ["C", "3a", 0, 0, 0.0539], ["C", "3a", 0, 0, 0.0932], ["C", "3a", 0, 0, 0.1716], ["C", "3a", 0, 0, 0.2108], ["C", "3a", 0, 0, 0.2892], ["C", "3a", 0, 0, 0.3285], ["C", "3a", 0, 0, 0.4069], ["C", "3a", 0, 0, 0.4658], ["C", "3a", 0, 0, 0.5246], ["C", "3a", 0, 0, 0.5834], ["C", "3a", 0, 0, 0.6422], ["C", "3a", 0, 0, 0.701], ["C", "3a", 0, 0, 0.7794], ["C", "3a", 0, 0, 0.8187], ["C", "3a", 0, 0, 0.8971], ["C", "3a", 0, 0, 0.9363]], "relaxed_in": "r²SCAN", "starting_structure": "a calculated one from the Materials Project"}, "ground_state": {"method": "r²SCAN", "program": "our DFT code", "energy_above_hull_meV_per_atom": 0, "magnetic_order": "none"}, "notes_on_the_results": {"notes": ["Part of Si 3p lies far down, among the s bands, which pull its lower mark down to −13.2 eV, and can pull its centre too, which comes out at −6.19 eV, so neither is given as a value.", "The rest of the states lies in shells that aren't named, such as most elements' outer s, or in no orbital, as between the atoms. At the conduction-band bottom it is so large that the named shells are a poor description.", "The remaining notes are on the crystal's structure and ground state.", "One structure of this formula that might lie lower, SiC (a second form in space group R3m, with 98 atoms in its primitive cell), went uncalculated, so the energy above the hull may be too low."]}, "run_times": {"this_property": ["Our DFT code, r²SCAN single point with density of states (34 atoms, 10×10×10 k-mesh, 21×21×21 k-mesh for the density of states): 9.9 min on 16 vCPUs (AMD EPYC)."]}}